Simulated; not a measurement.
{"formula": "Ni4Sn3Sb", "space_group": "Pmm2", "property": "surface energy and work function", "of": {"face": "(0 1 0)", "terminations": ["2 Ni, with SnSb at 1.25 Å beneath it as cut", "2 Sn, with 2 Ni at 1.27 Å beneath it as cut"]}, "method": {"name": "r²SCAN on a slab", "program": "dft", "known_error": "In our r²SCAN tests, work functions were 0.2 eV too low on average and up to 0.7 (37 faces of 16 crystals), and five elements' mean surface energies within 21% of measurement; compounds' are untested."}, "notes": ["The slab has no spin, so any moment that Ni would take up at the face is left out.", "The surface stress is rough: in our test on one face of a metal, it went from 0.8 to 1.9 N/m with the mesh and the thickness.", "The cut breaks 22.3 Ni–Sn (2.59 to 2.62 Å) and 7.4 Ni–Ni (2.53 to 2.55 Å) bonds per nm², for the two new faces together.", "The slab's two sides differ, so its energy and stress are their means, and any pair of numbers is in the order of the terminations.", "The slab is bare and stoichiometric. A learned potential (PET-OMat) chose its cut and starting positions, from which r²SCAN relaxed it, with its middle held. A reconstruction may have been missed, and no other thickness was tried.", "The values leave out spin–orbit coupling."], "structure": {"cell": {"a": 3.946, "b": 5.046, "c": 6.824}, "sites": [["Ni", "2g", 0, 0.2505, 0], ["Ni", "2h", 0.5, 0.2524, 0.4935], ["Sn", "1a", 0, 0, 0.3336], ["Sn", "1b", 0, 0.5, 0.6644], ["Sn", "1c", 0.5, 0, 0.8271], ["Sb", "1d", 0.5, 0.5, 0.1623]], "relaxed_in": "r²SCAN", "starting_structure": "a guess, made by putting other elements into another crystal's structure, and relaxing or resizing it with learned potentials", "slab": {"atoms": 24, "thickness_A": 15.1, "surface_cell": {"a": 3.95, "b": 6.82, "gamma": 90.0}}}, "values": {"mean_surface_energy_J_per_m2": 1.77, "work_function_eV": [4.24, 3.92], "mean_tensile_surface_stress_averaged_over_directions_N_per_m": 0.3, "outer_atoms_move_out_from_slab_middle_A": [{"Ni": -0.1}, {"Sn": -0.14}]}, "ground_state": {"method": "r²SCAN", "program": "dft", "energy_above_hull_meV_per_atom": 0, "magnetic_order": "none"}, "notes_on_the_results": {"notes": ["Another cut of this face gives 1.71 J/m².", "Another cut of this face gives 1.74 J/m², as the mean of its two sides."]}, "run_times": {"this_property": ["The learned potential PET-OMat, first guess at the structure, which DFT may not use (8 atoms): 9 s on 4 vCPUs (AMD EPYC).", "The learned potential PET-OMat, screening and relaxations of candidate slabs, 4 runs (at most 112 atoms): from 45 s (1 face) to 3.9 min (14 faces) on 16 vCPUs (AMD EPYC), summing to 6.6 min.", "r²SCAN relaxation in a fixed cell, 7 runs (cell with vacuum): from 31 s (24 atoms, 50 k-points, 4 steps) to 6.4 min (48 atoms, 30 k-points, 4 steps) on 16 vCPUs, summing to 13 min.", "r²SCAN single point, 11 runs: from 19 s (8 atoms, 1,568 k-points) to 5.9 min (48 atoms, 56 k-points, cell with vacuum) on 16 vCPUs, summing to 16 min.", "Together these used 9.7 vCPU-hours.", "These runs were for 7 cuts of its faces together."]}}